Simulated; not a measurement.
{"material": "amorphous SiO₂/largely crystalline HfO₂ with an oxide layer of 75% Pm and 25% Mg", "family": "dipole layers between amorphous silica and largely crystalline hafnia", "design": {"dopant": "Pm", "codopant": "Mg", "share": 25}, "added_cations_1e14_per_cm2": {"Mg": 1.81, "Pm": 5.44}, "method": "Learned potentials made this structure. NEP89 quenched the two films, and PET-MAD relaxed them, and then, with every mass set to 25 u, melted the middle of the stack at 5000 K, held it at 3200 K for 4.5 ps, cooled it to 1400 K in 9 ps and then to 100 K, and relaxed it. r²SCAN in our DFT code at 500 eV (PAW, Γ point, dipole correction) then relaxed it for up to 12 steps, towards 0.12 eV/Å. Atoms tagged 0 stayed where the potentials put them, and those tagged 2 moved as one body. The undoped stacks' and crystalline oxides' values were calculated beforehand in our DFT code, with the same PAW files. A threshold shift is the vacuum step of a blank, which is the same stack with a layer of HfO₂, less this stack's. The learned potential is poor for open 4f shells, so it melted La in place of Pm, and only the DFT relaxation tells the two apart. There Pm is trivalent, with its 4f electrons held in the core, so their levels are left out of the gap.", "check_against_measurements": "This method missed its check: for six elements, differences between mean shifts were 0.32 V off, where 0.25 was allowed and predicting no change gives 0.44. That supports a large change's direction, and not its size. The other quantities are unchecked. No measured shift was compared for Pm.", "limits": "There is no silicon channel, gate metal or fixed charge, and the layer was put at the interface by hand. The potentials have no explicit long-range electrostatics. PET-MAD's energies favour large dipoles more than r²SCAN's do, so it probably exaggerates differences between layers. The slab's free faces can set its gap. The melt's height is fixed by an assumed volume for each oxide, which the added thickness mostly repeats.", "note": "This is one small glass. Its step scatters from glass to glass by 0.6 to 1.2 V, depending on the layer, so only the mean of many is a prediction. A state's shares are as our DFT code divides it among the atoms, and another division would give other shares.", "caution": "Some of these results are doubtful; see the notes after them.", "zero_of_the_shifts": "The blank only adds HfO₂ to HfO₂, which should shift nothing, yet its vacuum step lies 0.26 ± 0.05 V from that of the stack with no layer, for an unknown cause. So the zero of these shifts is unsure by about that much, and those from the blank were mostly more negative than the measured ones.", "threshold_shift_of_all_cells_V": {"mean": -0.619, "standard_error": 0.078, "cells": 128, "mean_from_the_stack_with_no_layer": -0.355}, "r2SCAN": {"vacuum_step_hafnia_less_silica_eV": 0.153, "slab_gap_eV": 3.782, "highest_filled_state_shares": {"O": 0.96, "Si": 0.0, "Hf": 0.04, "Pm": 0.0, "Mg": 0.0}, "lowest_empty_state_shares": {"O": 0.66, "Si": 0.16, "Hf": 0.04, "Pm": 0.12, "Mg": 0.02}, "threshold_shift_V": -1.677, "largest_force_left_eV_per_angstrom": 0.071, "dopants": {"Mg": {"effective_coordination_number": 3.49, "oxygen_bond_angstrom": 1.932, "share_of_its_oxygens_on_Si": 0.71, "share_of_its_oxygens_on_Hf": 0.43}, "Pm": {"effective_coordination_number": 5.25, "oxygen_bond_angstrom": 2.357, "share_of_its_oxygens_on_Si": 0.42, "share_of_its_oxygens_on_Hf": 0.69}}, "Si_O_Si_bridges": 42, "oxygens_on_one_Si": 12, "O_O_bonds": 0}, "structure_from_the_learned_potentials": {"cell_angstrom": [10.5, 10.5, 29.0], "elements": "O Si Si O O O Si O O O O Si O Si Si O Si Si O O O Si Si O O O O O O O O O Si O O O Si Si O O O Si O O O O Si O Si O Si O O O O Si O O Si Si O O Si Si O O Si O Si O O O Hf O O Hf O O Hf O O O Hf Hf Hf O O Hf O O Hf O O Hf O O O Hf O O O O O O Hf Hf O O O O O O O O O O O Hf Hf O O O O O O Hf Hf O O Hf O O Hf Hf Hf O O O O Hf O Hf Hf Hf O O Pm O Pm Pm Mg Pm O O Mg O Pm O O O Pm O O", "tags": "1101111001111010111110111011011110010100000000110000011001111100100100001221221122211221221112221111111221112112122212211121221222112222211112211111111111111111111", "positions_angstrom": [[1.276, 2.378, 9.537], [1.772, 8.09, 9.335], [0.545, 3.571, 8.765], [0.297, 2.697, 12.012], [0.174, 4.736, 9.905], [8.201, 3.038, 11.941], [4.351, 1.938, 11.368], [4.433, 6.752, 5.178], [5.133, 9.379, 5.674], [8.209, 9.235, 10.063], [4.845, 5.497, 9.416], [6.794, 3.757, 11.567], [9.11, 1.287, 13.556], [8.955, 9.348, 6.814], [7.637, 9.207, 14.005], [5.259, 4.156, 5.234], [10.084, 6.2, 10.406], [6.913, 9.045, 11.057], [9.607, 6.12, 11.935], [4.789, 1.779, 9.809], [5.643, 2.647, 12.041], [8.358, 6.497, 8.068], [2.76, 9.946, 11.588], [2.943, 2.78, 11.502], [1.886, 6.64, 13.679], [4.256, 7.725, 7.615], [8.723, 6.472, 9.606], [6.529, 5.025, 12.482], [6.817, 6.023, 7.992], [4.018, 0.458, 11.94], [6.4, 7.575, 11.375], [7.387, 9.718, 12.464], [5.847, 0.658, 9.296], [9.848, 2.943, 7.791], [9.446, 10.3, 8.028], [6.885, 10.3, 14.909], [4.066, 5.213, 5.612], [1.508, 2.072, 11.116], [5.896, 3.523, 7.644], [5.955, 1.586, 5.719], [10.474, 4.151, 5.501], [6.244, 3.152, 6.098], [1.408, 8.662, 7.852], [2.59, 8.597, 5.611], [10.284, 9.016, 5.889], [8.441, 7.936, 7.388], [3.493, 3.721, 15.057], [9.449, 0.969, 10.699], [6.064, 0.06, 6.332], [7.864, 3.404, 5.912], [1.165, 8.214, 6.318], [2.559, 4.74, 5.164], [1.379, 4.453, 7.668], [7.402, 1.126, 9.212], [1.53, 0.509, 11.471], [1.242, 4.994, 6.116], [0.971, 6.608, 6.147], [2.588, 6.681, 9.277], [9.326, 1.857, 12.098], [8.707, 0.171, 9.473], [5.752, 9.907, 10.316], [6.88, 4.063, 9.974], [9.262, 3.897, 6.576], [3.867, 6.323, 8.405], [2.669, 9.173, 10.138], [5.434, 0.229, 7.832], [4.122, 8.143, 6.017], [0.486, 7.538, 10.164], [6.134, 4.733, 8.706], [9.126, 5.378, 7.218], [7.634, 10.082, 6.175], [3.843, 5.244, 7.211], [3.439, 9.676, 18.349], [5.63, 7.672, 22.019], [5.629, 10.395, 21.826], [9.073, 10.332, 19.629], [9.13, 7.671, 22.018], [7.382, 5.185, 23.78], [2.067, 8.428, 14.74], [5.799, 3.103, 19.162], [9.132, 10.395, 21.826], [0.379, 2.745, 23.83], [9.13, 3.892, 23.407], [7.556, 2.22, 18.221], [6.823, 7.743, 18.547], [3.879, 5.186, 23.78], [9.128, 2.421, 22.018], [2.149, 5.356, 19.672], [3.879, 7.994, 23.832], [7.379, 2.744, 23.836], [9.296, 5.384, 19.632], [0.445, 6.546, 20.115], [4.19, 2.366, 14.504], [9.131, 9.142, 23.409], [0.38, 7.994, 23.832], [0.381, 10.436, 23.783], [3.148, 3.637, 19.257], [1.536, 2.187, 19.303], [0.208, 1.103, 20.205], [2.578, 8.533, 16.824], [7.352, 6.107, 20.079], [0.412, 7.799, 15.924], [0.518, 4.026, 19.447], [0.379, 5.186, 23.78], [2.13, 3.892, 23.407], [9.004, 7.24, 15.622], [6.054, 2.052, 16.888], [9.63, 6.354, 17.838], [7.38, 10.434, 23.783], [4.061, 7.862, 14.8], [5.822, 5.932, 18.04], [9.132, 5.145, 21.823], [3.32, 1.054, 19.378], [2.131, 10.394, 21.826], [5.63, 5.146, 21.824], [5.63, 2.421, 22.02], [1.988, 5.948, 17.772], [5.63, 3.892, 23.407], [7.379, 6.557, 22.307], [10.387, 9.492, 18.2], [7.601, 7.898, 16.808], [0.978, 2.007, 17.463], [2.13, 2.42, 22.018], [7.951, 8.738, 19.76], [3.88, 2.745, 23.833], [3.88, 1.305, 22.308], [4.322, 2.35, 17.908], [7.38, 7.994, 23.834], [2.129, 5.146, 21.824], [2.13, 9.142, 23.408], [8.702, 2.512, 16.21], [3.975, 6.129, 20.142], [0.379, 6.556, 22.306], [5.631, 9.142, 23.409], [0.378, 1.306, 22.307], [2.129, 7.672, 22.016], [3.88, 10.436, 23.784], [2.242, 8.485, 19.311], [7.676, 1.313, 20.084], [0.878, 7.794, 18.022], [2.763, 8.85, 12.725], [7.379, 1.306, 22.309], [3.879, 6.557, 22.306], [5.594, 4.97, 19.753], [3.798, 3.851, 16.673], [4.131, 5.094, 14.484], [0.62, 4.919, 13.37], [9.178, 9.071, 14.567], [4.366, 6.779, 12.894], [4.059, 6.477, 16.656], [7.719, 6.525, 12.4], [6.845, 1.995, 14.688], [1.858, 3.598, 14.928], [7.373, 7.555, 14.058], [2.979, 1.017, 15.174], [8.555, 3.917, 18.55], [9.969, 0.336, 16.057], [8.416, 0.485, 17.822], [9.503, 5.402, 14.971], [1.54, 10.352, 14.82], [10.375, 4.034, 16.793], [3.671, 0.688, 16.919], [5.109, 8.671, 18.31]]}, "structure_after_r2SCAN": {"cell_angstrom": [10.5, 10.5, 29.0], "elements": "O Si Si O O O Si O O O O Si O Si Si O Si Si O O O Si Si O O O O O O O O O Si O O O Si Si O O O Si O O O O Si O Si O Si O O O O Si O O Si Si O O Si Si O O Si O Si O O O Hf O O Hf O O Hf O O O Hf Hf Hf O O Hf O O Hf O O Hf O O O Hf O O O O O O Hf Hf O O O O O O O O O O O Hf Hf O O O O O O Hf Hf O O Hf O O Hf Hf Hf O O O O Hf O Hf Hf Hf O O Pm O Pm Pm Mg Pm O O Mg O Pm O O O Pm O O", "tags": "1101111001111010111110111011011110010100000000110000011001111100100100001221221122211221221112221111111221112112122212211121221222112222211112211111111111111111111", "positions_angstrom": [[1.335, 2.388, 9.509], [1.789, 8.089, 9.324], [0.545, 3.571, 8.765], [0.4, 2.646, 11.962], [0.206, 4.724, 9.906], [8.322, 2.976, 11.882], [4.43, 1.837, 11.469], [4.433, 6.752, 5.178], [5.133, 9.379, 5.674], [8.227, 9.152, 9.985], [4.846, 5.494, 9.418], [6.884, 3.65, 11.527], [9.249, 1.115, 13.417], [8.955, 9.348, 6.814], [7.826, 8.999, 14.006], [5.259, 4.156, 5.234], [10.129, 6.196, 10.405], [6.988, 8.9, 11.043], [9.689, 6.064, 11.934], [4.781, 1.644, 9.88], [5.808, 2.489, 12.024], [8.358, 6.497, 8.068], [2.853, 9.855, 11.525], [3.044, 2.727, 11.495], [2.18, 6.34, 13.244], [4.256, 7.725, 7.615], [8.761, 6.445, 9.598], [6.572, 4.919, 12.422], [6.817, 6.023, 7.992], [4.086, 0.349, 12.026], [6.437, 7.433, 11.331], [7.649, 9.441, 12.421], [5.85, 0.559, 9.335], [9.848, 2.943, 7.791], [9.446, 10.3, 8.028], [6.935, 10.098, 14.757], [4.066, 5.213, 5.612], [1.624, 2.025, 11.067], [5.896, 3.523, 7.644], [5.955, 1.586, 5.719], [10.474, 4.151, 5.501], [6.244, 3.152, 6.098], [1.408, 8.662, 7.852], [2.59, 8.597, 5.611], [10.284, 9.016, 5.889], [8.441, 7.936, 7.388], [3.564, 3.478, 14.87], [9.538, 0.908, 10.62], [6.064, 0.06, 6.332], [7.864, 3.404, 5.912], [1.165, 8.214, 6.318], [2.559, 4.74, 5.164], [1.379, 4.453, 7.668], [7.396, 1.06, 9.258], [1.646, 0.46, 11.418], [1.242, 4.994, 6.116], [0.971, 6.608, 6.147], [2.579, 6.662, 9.259], [9.444, 1.784, 12.008], [8.712, 0.111, 9.465], [5.805, 9.794, 10.349], [6.896, 4.013, 9.942], [9.262, 3.897, 6.576], [3.867, 6.323, 8.405], [2.738, 9.192, 10.024], [5.434, 0.229, 7.832], [4.122, 8.143, 6.017], [0.504, 7.552, 10.155], [6.134, 4.733, 8.706], [9.126, 5.378, 7.218], [7.634, 10.082, 6.175], [3.843, 5.244, 7.211], [3.736, 9.362, 18.082], [6.028, 7.282, 21.774], [6.027, 10.005, 21.581], [9.436, 9.975, 19.358], [9.527, 7.281, 21.773], [7.779, 4.795, 23.535], [2.311, 8.084, 14.51], [6.145, 2.709, 18.927], [9.53, 10.004, 21.581], [0.777, 2.354, 23.585], [9.528, 3.502, 23.162], [7.906, 1.89, 17.998], [7.055, 7.381, 18.468], [4.277, 4.796, 23.536], [9.526, 2.031, 21.773], [2.538, 5.018, 19.444], [4.277, 7.604, 23.588], [7.777, 2.354, 23.591], [9.664, 5.042, 19.405], [0.821, 6.194, 19.866], [4.161, 2.148, 14.175], [9.529, 8.751, 23.164], [0.778, 7.603, 23.587], [0.778, 10.046, 23.538], [3.546, 3.313, 19.042], [1.874, 1.877, 19.054], [0.599, 0.72, 19.932], [2.905, 8.15, 16.583], [7.687, 5.72, 19.826], [0.738, 7.336, 15.609], [0.886, 3.706, 19.184], [0.776, 4.796, 23.536], [2.528, 3.501, 23.162], [9.25, 6.954, 15.54], [6.406, 1.836, 16.621], [10.012, 5.987, 17.584], [7.777, 10.044, 23.538], [4.304, 7.569, 14.542], [6.053, 5.568, 17.817], [9.529, 4.755, 21.578], [3.639, 0.736, 19.073], [2.528, 10.004, 21.581], [6.028, 4.756, 21.579], [6.028, 2.03, 21.775], [2.417, 5.653, 17.555], [6.028, 3.502, 23.162], [7.777, 6.166, 22.062], [10.686, 9.138, 17.795], [7.834, 7.49, 16.749], [1.282, 1.721, 17.22], [2.528, 2.03, 21.773], [8.341, 8.37, 19.53], [4.278, 2.354, 23.588], [4.277, 0.915, 22.064], [4.653, 2.021, 17.63], [7.778, 7.603, 23.589], [2.527, 4.755, 21.579], [2.528, 8.751, 23.163], [9.058, 2.193, 15.997], [4.346, 5.806, 19.932], [0.777, 6.166, 22.061], [6.028, 8.752, 23.164], [0.776, 0.915, 22.062], [2.527, 7.282, 21.771], [4.278, 10.045, 23.539], [2.466, 8.274, 19.07], [8.067, 0.947, 19.844], [1.231, 7.45, 17.762], [2.898, 8.647, 12.529], [7.777, 0.916, 22.064], [4.277, 6.166, 22.061], [5.905, 4.571, 19.515], [4.014, 3.508, 16.452], [4.291, 4.84, 14.348], [0.694, 4.782, 13.256], [9.34, 8.932, 14.65], [4.469, 6.433, 12.704], [4.365, 6.144, 16.404], [7.794, 6.404, 12.365], [7.25, 1.753, 14.559], [1.917, 3.6, 14.818], [7.629, 7.344, 14.048], [3.545, 0.456, 14.81], [8.934, 3.562, 18.334], [10.382, 0.136, 15.926], [8.743, 0.152, 17.569], [9.656, 5.101, 14.841], [1.878, 10.019, 14.691], [10.656, 3.742, 16.596], [4.095, 0.337, 16.629], [5.366, 8.328, 18.175]]}, "notes_on_the_results": {"known_limit": "Where our DFT code holds a lanthanide's 4f shell in the core, it uses pslibrary's PAW files with an added f projector. That projector was set by agreement with VASP, so a repeat in VASP isn't wholly independent. "}, "run_times": ["melt and quench of 2 cells with the learned potential PET-MAD, 64 runs (163 atoms): 2,687 to 6,973 s each on 4 vCPUs (AMD EPYC, Intel Xeon).", "r²SCAN relaxation in our DFT code, 128 runs (163 atoms): 160 to 1,145 s each on 16 vCPUs (AMD EPYC, Intel Xeon).", "HSE06 single point in our DFT code, 4 runs (163 atoms): 549 to 961 s each on 16 vCPUs (AMD EPYC, Intel Xeon)."]}